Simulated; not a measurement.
{"conductor": "TiSi2 (C54)", "space_group": "Fddd", "boundary": "(113) twin boundary", "disorientation_deg": 69, "guest": "Ni in place of Ti", "series": ["The resistance that guests add to the (113) twin boundary of TiSi2 (C54)", "The resistance that Ni adds to conductors' grain boundaries"], "method": "Landauer transmission at zero bias between two semi-infinite perfect crystals, from plane-wave PAW DFT in our DFT code, in r²SCAN, PBEsol and LAK (the meta-GGA of Lebeda, Aschebrock and Kümmel), all on one structure. The junction's potential comes from a slab of 128 atoms, with about 15 Å or more of each crystal, k-points that span 38 Å or more, a Gaussian smearing of 0.1 eV and no search for lower electronic states. Each crystal's potential comes from a bulk run of its own. The plane waves fade out smoothly around 480 eV in r²SCAN, 360 eV in PBEsol and 570 eV in LAK. The conductance per area, G, is averaged over the electrons' energies at 300 K, with the atoms at rest, and is summed over 835 inequivalent k-points in r²SCAN, which the program refined. With G₁ and G₂ the perfect crystals' ballistic conductances, the specific resistance is 1/G − (1/G₁ + 1/G₂)/2, a formula that takes the arriving electrons' directions to be randomised. 1 fΩ m² is 10⁻¹⁵ Ω m². Those sizes and methods are of the cell with 2.79 guests per nm². The clean boundary has the same cutoffs, in its own repeat.", "structure_found_by": "The clean boundary is flat, ordered and at 0 K. 7,218 trials on interatomic potentials, ranked by the learned potential PET-MAD, proposed its forms, at the crystal's own composition. r²SCAN relaxed the best in a periodic bicrystal, whose boundaries are about 14 Å apart, and this is the lowest that ended soundly, or the simplest that ties with it. It was then set between two perfect crystals at r²SCAN's lattice, which were held at the offset of that bicrystal's grains, and r²SCAN relaxed the 20 Å between them again, in a slab with about 7 Å or more of each. At 1.4 guests per nm², a learned potential proposed the guest's sites, r²SCAN relaxed 6 of them, and the lowest sound one was taken. Each denser cell starts from that site in a smaller repeat, with no new search, so it needn't be the lowest form at its coverage, and whether it would form wasn't calculated. Every cell was relaxed as a bicrystal with guests at one of its two boundaries, whose grains could part and slide, and then between perfect crystals as the clean one was. The guests are an ordered array, and not a random one. The dilute guest had no moment over 0.1 μB, so no cell has spin.", "tests": "On 15 ordered grain boundaries in 11 conductors, 25 Å of each crystal in the slab changed the resistance by at most 0.5%. Relaxing a region about 10 Å thicker around each of those boundaries changed its resistance by at most 2%. As a second code, SIESTA with TBtrans repeated 200 of our smaller ordered boundaries in PBEsol, on the same structures and by the same formula. Of those, 95 had a guest, and 183 were drawn at random. It gave no result on 2 more. Our DFT code's whole resistance differed from SIESTA's by a median 1.3%, and by at most 20%. In seven null tests, in which the guest was the host's own atom in a shaken supercell, the resistance came within 1.5% of the clean boundary's, and our margin for a real change is twice that. Without the refined run, what the guests add in the main method moved by a median 0.2% of the clean boundary's resistance, and by at most 3%, in 51 cells of 19 cases. A null test at copper's coherent twin was then 3.6% off, so without that run the margin is 7% at a boundary that reflects under a tenth.", "lab_check": "We found no usable measurement of what a known amount of an impurity adds to a boundary's resistance. On elemental metals' clean boundaries this method missed its lab check, as in earlier studies, since real polycrystals resisted up to several times as much.", "the_dilute_site": {"about": "In r²SCAN, PBEsol and RPBE, on r²SCAN's structures, scaled to each method's lattice, at a fixed length and at 0 K. A negative energy favours the boundary over the guest's lowest such site in the bulk. In 20 tests, twice the area moved such an energy by about 0.04 eV on average (3 to 6% of the mean size), and by 0.2 eV at most. The lab check above isn't of these energies.", "sort": "in place of Ti", "distance_from_the_boundary's_plane_A": 1.51, "segregation_energy_eV": {"r²SCAN": -1.89, "PBEsol": -1.8, "RPBE": -1.66}}, "by_coverage": [{"guests_per_nm2": 1.4, "guests'_spacing_along_their_rows_and_between_those_A": [8.3, 8.6], "doubts": ["Some of these results are doubtful; see the notes after them."], "results": {"r²SCAN": {"specific_resistance_fOhm_m2": 1.78, "conductance_per_fOhm_m2": 0.2906, "perfect_crystal's_ballistic_conductance_per_fOhm_m2": 0.601, "percent_of_channels_reflected": 51.6, "program's_estimate_of_the_k_sum's_error_in_the_conductance_percent": 0.8}, "PBEsol": {"specific_resistance_fOhm_m2": 1.78, "conductance_per_fOhm_m2": 0.2903, "perfect_crystal's_ballistic_conductance_per_fOhm_m2": 0.601, "percent_of_channels_reflected": 51.7, "program's_estimate_of_the_k_sum's_error_in_the_conductance_percent": 0.8}, "LAK": {"specific_resistance_fOhm_m2": 1.75, "conductance_per_fOhm_m2": 0.2939, "perfect_crystal's_ballistic_conductance_per_fOhm_m2": 0.604, "percent_of_channels_reflected": 51.4, "program's_estimate_of_the_k_sum's_error_in_the_conductance_percent": 0.8}}, "clean_boundary's_specific_resistance_fOhm_m2": {"r²SCAN": 1.67, "PBEsol": 1.66, "LAK": 1.66}, "added_resistance_fOhm_m2": {"r²SCAN": 0.1, "PBEsol": 0.12, "LAK": 0.09}, "added_as_percent_of_the_clean": {"r²SCAN": 6, "PBEsol": 7, "LAK": 5}, "agreement": "All 3 methods with a value have it raise the resistance, by 5% to 7%.", "in_r²SCAN": {"guest's_neighbours_within_1.25_times_its_shortest_bonds_A": {"Si": [2.3, 2.33, 2.4, 2.41, 2.42, 2.48, 2.86]}, "widening_over_the_clean_boundary_A": -0.05, "grains'_slide_from_the_start_A": 0.14, "largest_change_in_a_distance_under_3.5_A_from_the_start_A": 0.09, "guest's_Bader_charge_e": -0.53}, "notes_on_the_results": {"doubts": ["In r²SCAN and PBEsol and LAK this cell or the clean one lacks the second, refined self-consistent run, so their difference is less sure."]}}, {"guests_per_nm2": 2.79, "guests'_spacing_along_their_rows_and_between_those_A": [4.8, 7.5], "doubts": ["Some of these results are doubtful; see the notes after them."], "results": {"r²SCAN": {"specific_resistance_fOhm_m2": 1.72, "conductance_per_fOhm_m2": 0.2951, "perfect_crystal's_ballistic_conductance_per_fOhm_m2": 0.6, "percent_of_channels_reflected": 50.9, "program's_estimate_of_the_k_sum's_error_in_the_conductance_percent": 0.7}, "PBEsol": {"specific_resistance_fOhm_m2": 1.72, "conductance_per_fOhm_m2": 0.2952, "perfect_crystal's_ballistic_conductance_per_fOhm_m2": 0.6, "percent_of_channels_reflected": 50.8, "program's_estimate_of_the_k_sum's_error_in_the_conductance_percent": 0.6}, "LAK": {"specific_resistance_fOhm_m2": 1.72, "conductance_per_fOhm_m2": 0.2966, "perfect_crystal's_ballistic_conductance_per_fOhm_m2": 0.604, "percent_of_channels_reflected": 50.9, "program's_estimate_of_the_k_sum's_error_in_the_conductance_percent": 0.7}}, "clean_boundary's_specific_resistance_fOhm_m2": {"r²SCAN": 1.67, "PBEsol": 1.66, "LAK": 1.66}, "added_resistance_fOhm_m2": {"r²SCAN": 0.05, "PBEsol": 0.06, "LAK": 0.06}, "added_as_percent_of_the_clean": {"r²SCAN": 3, "PBEsol": 4, "LAK": 3}, "agreement": "All 3 methods with a value have it raise the resistance, by 3% to 4%.", "in_r²SCAN": {"guest's_neighbours_within_1.25_times_its_shortest_bonds_A": {"Si": [2.29, 2.29, 2.32, 2.41, 2.43, 2.45, 2.75]}, "widening_over_the_clean_boundary_A": -0.1, "grains'_slide_from_the_start_A": 0.4, "largest_change_in_a_distance_under_3.5_A_from_the_start_A": 0.29, "guest's_Bader_charge_e": -0.63}, "notes_on_the_results": {"doubts": ["From its start at the searched site the grains slid by 0.4 Å, and neighbours' distances changed by up to 0.3 Å. So the boundary has changed its form, and the added resistance includes that.", "In r²SCAN and PBEsol and LAK this cell or the clean one lacks the second, refined self-consistent run, so their difference is less sure."]}}], "the_boundary": {"about": "In r²SCAN, for the clean boundary in the periodic bicrystal. A bond joins unlike atoms within 3.47 Å. An atom is disturbed if its neighbours lie, as a root mean square, over a tenth of the shortest bond from their places in either grain.", "lattice_constants_A": [4.779, 8.228, 8.521], "energy_J_m2": 1.369, "excess_volume_A3_per_A2": 0.21, "repeat's_area_A2": 35.8, "the_boundary's_plane_is": "no mirror or glide plane", "disturbed_atoms_per_nm2": 33.5, "net_bonds_missing_per_nm2": 5.6, "shortest_distances_A": {"bicrystal": {"Si–Si": 2.27, "Si–Ti": 2.44, "Ti–Ti": 3.12}, "bulk": {"Si–Si": 2.52, "Si–Ti": 2.55, "Ti–Ti": 3.19}}}, "structure_at_2.79_guests_per_nm2": {"guest's_place_among_the_atoms_between_counted_from_0": 23, "repeat_in_the_plane_A": [[4.7576, 0.0, 0.0], [-1.1574, 7.5218, 0.0]], "lower_crystal": {"fills_the_heights_below_A": 4.007, "vectors_A": [[-4.7576, 0.0, 0.0], [1.1574, -7.5218, 0.0], [-2.3574, 3.4055, 2.3408]], "atoms_A": [["Ti", 4.753, 3.453, 8.982], ["Ti", 5.932, 2.957, 6.056], ["Si", 8.267, 1.908, 2.749], ["Si", 5.955, 3.014, 3.51], ["Si", 8.333, 1.808, 5.265], ["Si", 3.531, 4.106, 6.846]]}, "atoms_between_A": [["Ti", 3.555, 4.164, 4.298], ["Si", 1.131, 0.698, 4.502], ["Si", 1.15, 5.313, 5.086], ["Si", 3.574, 1.807, 5.257], ["Si", 3.6, 6.42, 5.847], ["Ti", 1.174, 2.957, 6.055], ["Ti", 2.358, 0.045, 6.634], ["Si", 3.53, 4.108, 6.846], ["Si", -0.051, 1.19, 7.415], ["Si", 1.221, 5.208, 7.606], ["Si", 2.409, 2.302, 8.187], ["Ti", 3.558, 6.366, 8.39], ["Ti", 0.0, 3.444, 8.98], ["Si", 2.327, -0.001, 9.177], ["Si", 2.355, 4.604, 9.799], ["Si", 0.034, 1.063, 9.949], ["Si", 0.085, 5.693, 10.442], ["Ti", 2.35, 2.232, 10.74], ["Ti", 2.408, 6.817, 11.32], ["Si", -0.036, 3.411, 11.485], ["Si", 1.206, 0.341, 12.189], ["Si", 2.484, 4.5, 12.437], ["Si", 3.763, 1.509, 12.617], ["Ni", -0.067, 5.475, 12.719], ["Ti", 1.147, 2.775, 13.68], ["Si", 3.113, 6.707, 13.84], ["Si", 1.079, 5.305, 14.732], ["Si", 3.395, 1.848, 14.824], ["Si", 1.12, 0.672, 15.273], ["Ti", 3.467, 4.281, 15.4], ["Ti", 2.34, 7.118, 16.164], ["Si", 1.083, 3.053, 16.261], ["Si", -0.046, 5.96, 16.876], ["Si", 3.431, 1.936, 17.197], ["Si", 2.267, 4.835, 17.627], ["Ti", 1.064, 0.81, 17.865], ["Ti", -0.085, 3.717, 18.449], ["Si", 2.334, 7.156, 18.681], ["Si", 2.27, 2.569, 19.274], ["Si", -0.133, 6.065, 19.419], ["Si", -0.154, 1.456, 20.011], ["Ti", 2.266, 4.92, 20.202], ["Ti", 2.251, 0.304, 20.8], ["Si", -0.09, 3.769, 20.998], ["Si", 3.498, 6.67, 21.59], ["Si", 2.228, 2.66, 21.771], ["Si", 1.049, 5.564, 22.345], ["Ti", -0.132, 1.51, 22.548], ["Ti", 3.45, 4.419, 23.137], ["Si", 2.27, 0.361, 23.344], ["Si", 1.088, 3.27, 23.933], ["Si", 3.424, 6.777, 24.102]], "upper_crystal": {"fills_the_heights_above_A": 24.395, "vectors_A": [[4.7576, 0.0, 0.0], [-1.1574, 7.5218, 0.0], [2.3574, -3.4055, 2.3408]], "atoms_A": [["Ti", -1.311, 4.419, 23.137], ["Ti", -2.489, 4.915, 20.211], ["Si", -4.824, 5.964, 16.905], ["Si", -2.512, 4.857, 17.665], ["Si", -4.891, 6.064, 19.421], ["Si", -0.088, 3.765, 21.001]]}}, "run_times": ["r²SCAN relaxation between two leads, in our DFT code (88 atoms): 13 s on one H200.", "r²SCAN relaxation of a bicrystal and its third vector, in our DFT code (144 atoms): 17 s on one H100.", "r²SCAN relaxation of a bicrystal and its third vector, in our DFT code (144 atoms): 163 s on 32 vCPUs (Intel Xeon).", "r²SCAN relaxation between two leads, in our DFT code (176 atoms): 17 s on one H100.", "r²SCAN transmission in our DFT code, 2 runs (128 to 256 atoms): 962 to 3,084 s each on 32 vCPUs (AMD EPYC).", "PBEsol transmission in our DFT code, 2 runs (128 to 256 atoms): 1,012 to 2,094 s each on 32 vCPUs (AMD EPYC).", "LAK transmission in our DFT code, 3 runs (128 to 256 atoms): 1,244 to 3,363 s each on 32 vCPUs (AMD EPYC, Intel Xeon).", "r²SCAN transmission in our DFT code (128 atoms): 98 s on one H100.", "PBEsol transmission in our DFT code (128 atoms): 96 s on one H100.", "r²SCAN relaxation of a bicrystal and its third vector, in our DFT code, 2 runs (72 atoms): 98 to 131 s each on 16 vCPUs (AMD EPYC 9755, Intel Xeon).", "r²SCAN relaxation between two leads, in our DFT code (88 atoms): 91 s on 32 vCPUs (AMD EPYC)."]}